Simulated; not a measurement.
{"formula": "CH3ClN4O4", "space_group": "P2_1/c", "property": "refractive index and optical absorption", "method": {"name": "r²SCAN+rVV10 by independent particles, moved to HSE06's gap, without excitons, local fields, phonons or spin–orbit coupling", "program": "dft", "known_error": "In our tests on three crystals of molecules or rare-gas atoms the refractive index was 6 to 9% too high, partly because their relaxed cells are denser than the measured ones."}, "notes": ["Local fields, which are strong in a molecule or a molecular ion, would lower the index most along its bonds, and can halve the birefringence, though they hardly changed a carbonate's.", "The onsets rest on HSE06's gap, which is too narrow in such crystals, and leave out excitons, which lower a real edge and so take back much of that error, or reverse it. In our two tests, that gap lay 0.3 and 0.4 eV above the measured edge of absorption.", "Coordinates of k are in the reciprocal axes of the conventional cell.", "The remaining notes are on the crystal's structure and ground state.", "In a crystal of molecules, the gap in r²SCAN+rVV10 was typically 35 to 45% narrower than by G₀W₀ in our tests."], "values": {"refractive_index_at_long_wavelengths": 1.64, "electronic_permittivity": 2.69, "refractive_index_at_589_nm": 1.66, "refractive_index_at_589_nm_by_polarisation": {"at 17° from c": 1.55, "at 31° from a": 1.7, "along b": 1.71}, "birefringence_at_long_wavelengths": 0.155, "birefringence_at_589_nm": 0.162, "abbe_number": 61, "onset_of_direct_absorption_at_1_per_μm_eV": 6.29, "onset_above_band_gap_eV": 0.05, "onset_of_direct_absorption_at_10_per_μm_eV": 7.6, "direct_absorption_at_589_nm_per_μm": 0, "efficiency_of_an_ideal_solar_cell_0.5_μm_thick_by_direct_absorption_percent": 0.0}, "structure": {"cell": {"a": 4.814, "b": 7.301, "c": 15.54, "beta": 104.17}, "sites": [["C", "4e", 0.0855, 0.2153, 0.1175], ["H", "4e", 0.129, 0.7225, 0.4238], ["H", "4e", 0.134, 0.5566, 0.6673], ["H", "4e", 0.2654, 0.0198, 0.6118], ["N", "4e", 0.2168, 0.0715, 0.1605], ["N", "4e", 0.2786, 0.1529, 0.634], ["N", "4e", 0.488, 0.1149, 0.2018], ["N", "4e", 0.4743, 0.7168, 0.8146], ["Cl", "4e", 0.292, 0.2272, 0.408], ["O", "4e", 0.1081, 0.2405, 0.8198], ["O", "4e", 0.2095, 0.058, 0.4431], ["O", "4e", 0.2622, 0.1214, 0.9648], ["O", "4e", 0.4115, 0.7141, 0.0977]], "relaxed_in": "r²SCAN+rVV10", "starting_structure": "a measured one from the Crystallography Open Database"}, "ground_state": {"method": "r²SCAN+rVV10", "program": "dft", "energy_above_hull_meV_per_atom": 684, "magnetic_order": "none"}, "notes_on_the_results": {"notes": ["Every transition is moved up by 1.47 eV, which makes the least direct gap 6.27 eV, as in HSE06. The band gap in HSE06 is 6.23 eV, and without phonons nothing is absorbed between the two.", "The transition across r²SCAN+rVV10's least direct gap, at a point near k = (0.5, 0.17, 0), is weak: its Kane energy 2|p|²/m is 0.05 eV, as a mean over polarisations. Several states lie at each end, and the Kane energy is summed over those at one end. The first transition at that point whose mean Kane energy is 1 eV or more lies 1.56 eV higher.", "The polarisations' onsets lie close together: their spread, from where one reaches 1 per μm to where all do, is 0.02 eV.", "Up to 13 eV, the mean ε₂, smoothed by 0.1 eV, has 5 peaks, of which the lowest in energy and the most prominent are 0.37 at 6.5 eV, 2.9 at 8.0 eV, 2.4 at 8.4 eV and 3.4 at 10.2 eV.", "The remaining notes are on the crystal's structure and ground state.", "Its volume ends 5% smaller than in the measured structure from which it began. The calculation leaves out thermal and zero-point expansion."]}, "run_times": {"this_property": ["HSE06 single point with band energies (52 atoms, 18 k-points, bands at 7 k-points): 25 s on 16 vCPUs (AMD EPYC).", "r²SCAN+rVV10 single point with independent-particle optics (52 atoms, 36 k-points, 243 bands, k·p interpolation between the k-points): 37 s on 16 vCPUs (Intel Xeon).", "r²SCAN+rVV10 single point with independent-particle optics (52 atoms, 36 k-points, 1 k-point for the optics, 86 empty bands): 24 s on 16 vCPUs (Intel Xeon).", "Together these used 23 vCPU-minutes."]}}